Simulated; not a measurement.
{"formula": "AuGeAs", "space_group": "C2", "property": "electric field gradients and quadrupole couplings", "method": {"name": "r²SCAN", "program": "dft", "known_error": "These runs use's own PAW data, which differ from the ground state's."}, "notes": ["The gradients are for atoms at rest. Vzz is the tensor's principal value of largest size. A coupling is the size of eQVzz/h, for the isotope's tabulated quadrupole moment Q (Stone, IAEA, INDC(NDS)-0833, 2021).", "Spin–orbit coupling is left out, which can move the gradients at and beside Au. In our tests it moved some heavy elements' by next to nothing, and Bi's in Bi₂Se₃ by over half."], "caution": "The crystal's structure or ground state is in some doubt; see the notes after the results.", "structure": {"cell": {"a": 7.51, "b": 6.267, "c": 6.338, "beta": 118.85}, "sites": [["Au", "4c", 0.2486, 0, 0.2468], ["Ge", "4c", 0.1858, 0.3693, 0.0791], ["As", "4c", 0.1853, 0.1255, 0.5851]], "relaxed_in": "r²SCAN", "starting_structure": "a calculated one from the Materials Project"}, "values": {"sites": {"Au": {"Vzz_1e21_V_per_m2": 43.1, "asymmetry": 0.13, "Vzz_axis": "at 89° to its shortest bond (to Ge)", "isotope": "197Au", "quadrupole_coupling_size_MHz": 570, "highest_NQR_line_MHz": 286}, "Ge": {"Vzz_1e21_V_per_m2": 6.4, "asymmetry": 0.1, "isotope": "73Ge", "quadrupole_coupling_size_MHz": 30.3, "highest_NQR_line_MHz": 5.05}, "As": {"Vzz_1e21_V_per_m2": 10.9, "asymmetry": 0.27, "isotope": "75As", "quadrupole_coupling_size_MHz": 81.8, "highest_NQR_line_MHz": 41.4}}}, "ground_state": {"method": "r²SCAN", "program": "dft", "energy_above_hull_meV_per_atom": 36, "magnetic_order": "none"}, "notes_on_the_results": {"notes": ["Among the atoms of Au, Vzz lies along 2 different directions.", "By Löwdin's projections in the DFT code, Au's d orbitals hold 9.53 electrons, and dxy + dx²−y² − (dxz + dyz)/2 − dz² is −0.28, with z along the axis of Vzz. These counts move charge from anions to cations, so they compare only between sites with like neighbours, and to about 0.03 electron. A positive imbalance makes Vzz more positive, but uneven p orbitals, which aren't counted, often outweigh it.", "The gradient at Au is less sure than the known error says. Those of linear gold(I) were 11 to 38% too small, and those of square-planar gold(III) up to 1.9 mm/s off, most of all where the measured one is near zero.", "The remaining notes are on the crystal's structure and ground state.", "The crystal lies 36 meV per atom above another structure of this formula, one from our own calculations in space group Cc.", "In r²SCAN, a gap as narrow as this crystal's is often half the real one, or less."]}, "run_times": {"this_property": ["r²SCAN single point with electric field gradients (6 atoms, 300 k-points): 31 s on 4 vCPUs (Intel Xeon).", "r²SCAN single point (6 atoms, 300 k-points): 26 s on 4 vCPUs (AMD EPYC).", "Together these used 3.8 vCPU-minutes."]}}